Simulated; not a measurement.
{"formula": "NaMnZr2F11", "space_group": "C2/m", "property": "orbital make-up of the electronic states", "method": {"name": "r²SCAN+U (U = 1.7 eV on Mn), with Löwdin's projections of the states", "program": "our DFT code", "known_error": "In our tests on eleven compounds of Cr to Ni, VASP's U, which acts on other orbitals than our DFT code's, gave the d states 1 to 9 points more of the valence edge, in one made the lowest empty state another band's, and moved the d states' centre up by up to 0.4 eV and the anion's p down by up to 0.6 in the five where those were compared, while another choice of orbitals often changes a share by 10 to 60% of itself."}, "notes": ["Our DFT code projects the states on free atoms' orbitals, made orthogonal by Löwdin's method, and our own script averages over energy, so counts and shares are approximate.", "A shell's centre is the mean energy of the middle 80% of its filled states, over all its element's atoms, and its marks are the means around their 10% and 90% points. Its count includes its share of the bonds, so a formally empty shell has one too.", "What a shell has below the lowest energy that is counted, as in the 2s bands of N, O and F, is left out, so its count can be short.", "Energies are from the valence-band top, and states are counted down to −12 eV. A shell may have gaps between its marks, so its centre is a mean and needn't be a level. Weight in a distant band can pull a mark far out, and the centre too.", "The U lowers the filled states of the shell that it acts on and raises the empty ones, so these figures depend on its size.", "The shares of the highest filled and the lowest empty state are means over any states that are degenerate with them. Those within 0.3 eV can differ, since a flatter band nearby can outweigh that state.", "The rest of the states lies in shells that aren't named, such as most elements' outer s, or in no orbital, as between the atoms. Most metals' empty p shells aren't projected on, so their neighbours' counts and shares take in part of that weight.", "The remaining notes are on the crystal's structure and ground state.", "In our tests on five chlorides and bromides, the gap in r²SCAN with a U was up to 1.5 eV too narrow. We have tested no fluoride, whose gap may be several eV too narrow.", "r²SCAN+U can choose the wrong magnetic order, or give one to a crystal that really has none."], "caution": "The crystal's structure or ground state is in some doubt; see the notes after the results.", "structure": {"cell": {"a": 9.239, "b": 6.816, "c": 7.831, "beta": 116.27}, "sites": [["Na", "2a", 0, 0, 0], ["Mn", "2c", 0, 0, 0.5], ["Zr", "4i", 0.4983, 0, 0.7676], ["F", "2d", 0, 0.5, 0.5], ["F", "4g", 0, 0.3302, 0], ["F", "4i", 0.2544, 0, 0.6506], ["F", "4i", 0.2654, 0, 0.1063], ["F", "8j", 0.0118, 0.209, 0.3057]], "relaxed_in": "r²SCAN+U (U = 1.7 eV on Mn)", "starting_structure": "a measured one from the Crystallography Open Database"}, "values": {"filled_shells": {"Mn 3d": {"electrons_per_atom": 5.1, "centre_eV": -1.33, "lower_mark_eV": -4.7, "upper_mark_eV": 0.0}, "Zr 4d": {"electrons_per_atom": 1.5, "centre_eV": -5.28, "lower_mark_eV": -6.3, "upper_mark_eV": -3.9}, "F 2p": {"electrons_per_atom": 5.6, "centre_eV": -4.13, "lower_mark_eV": -5.8, "upper_mark_eV": -3.1}}, "shares_within_0.3_eV_of_the_valence_band_top_percent": {"Mn 3d": 74, "F 2p": 22, "Zr 4d": 2, "the rest": 3}, "shares_within_0.3_eV_of_the_conduction_band_bottom_percent": {"Zr 4d": 85, "F 2p": 12, "Mn 3d": 1, "the rest": 3}, "shares_of_the_highest_filled_state_percent": {"Mn 3d": 72, "F 2p": 23, "Zr 4d": 2, "the rest": 3}, "shares_of_the_lowest_empty_state_percent": {"Zr 4d": 89, "F 2p": 10, "Mn 3d": 1, "the rest": 1}}, "ground_state": {"method": "r²SCAN+U", "program": "our DFT code", "energy_above_hull_meV_per_atom": 1, "magnetic_order": "antiferromagnetic", "kind_of_order_is_decided_in_this_method": false}, "notes_on_the_results": {"notes": ["The remaining notes are on the crystal's structure and ground state.", "The magnetic order is undecided, since the lowest states are too close to rank with confidence.", "The gap depends on the order: in r²SCAN+U and on the same k-points, another state, with a net moment of 5.0 μB per formula unit, has a gap that is 0.13 eV narrower."]}, "run_times": {"this_property": ["Our DFT code, r²SCAN+U single point with density of states (30 atoms, 60 k-points, 480-point k-mesh for the density of states, spin-polarised): 4.3 min on 16 vCPUs (AMD EPYC)."]}}